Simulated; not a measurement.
{"formula": "Rb3MgMn2F9", "space_group": "P-3m1", "property": "effective masses", "method": {"name": "r²SCAN+U without spin–orbit coupling or phonons, as the bare bands' conductivity masses, averaged over each edge's carriers at 300 K", "program": "The DFT code and BoltzTraP2 26.3.1"}, "notes": ["A carrier's mass is the harmonic mean over directions.", "The distance to the next band is the least at one k-point, among the states within 0.1 eV of the edge.", "The moments are held in their order, which a real crystal may have lost at 300 K. Another order, even of nearly the same energy, can halve or double a heavy mass.", "Values are capped at 50 mₑ. A heavier mass is only rough, and the interpolation's noise can make it far too light.", "These masses can depend strongly on the U, and with the same U two codes differed by a quarter in one of our tests. Real carriers in such a crystal may hop as small polarons, which are left out.", "The remaining notes are on the crystal's structure and ground state.", "In our tests on five chlorides and bromides, the gap in r²SCAN with a U was up to 1.5 eV too narrow. We have tested no fluoride, whose gap may be several eV too narrow.", "r²SCAN+U can choose the wrong magnetic order, or give one to a crystal that really has none."], "caution": "Some of these results are doubtful; see the notes after them.", "structure": {"cell": {"a": 5.906, "c": 7.241}, "sites": [["Rb", "1a", 0, 0, 0], ["Rb", "2d", "1/3", "2/3", 0.332], ["Mg", "1b", 0, 0, 0.5], ["Mn", "2d", "1/3", "2/3", 0.825], ["F", "3e", 0.5, 0, 0], ["F", "6i", 0.1611, 0.8389, 0.6593]], "relaxed_in": "r²SCAN+U (U = 1.7 eV on Mn)", "starting_structure": "a calculated one from the Alexandria database"}, "values": {"electron_mass_mₑ": 0.5, "electron_density_of_states_mass_mₑ": 0.49, "effective_density_of_conduction_states_at_300_K_per_cm3": 8.7e+18, "conduction_bottom_at": "Γ", "distance_to_the_next_conduction_band_of_its_spin_eV": 0.85, "hole_mass_mₑ": 29, "hole_masses_by_direction_mₑ": {"in the ab plane": 20, "along c": "over 50"}, "hole_density_of_states_mass_mₑ": 37, "effective_density_of_valence_states_at_300_K_per_cm3": 5.7e+21, "valence_top_at": "A", "distance_to_the_next_valence_band_of_its_spin_eV": 0.0}, "ground_state": {"method": "r²SCAN+U", "program": "dft", "energy_above_hull_meV_per_atom": 0, "magnetic_order": "antiferromagnetic"}, "notes_on_the_results": {"notes": ["Holes, whose edge lies at A: 19.6 mₑ in the ab plane and 620 along c, with a harmonic mean of 29.0. Their density-of-states mass, with all bands and valleys, is 37.0 mₑ. Two bands of one spin meet at the edge, to within 5 meV."], "on_the_method": {"known_error": "We have no test on magnets or on bands as narrow as its holes', whose masses depend strongly on the functional and the U, and whose real carriers often hop as small polarons."}}, "run_times": {"this_property": ["r²SCAN+U single point with band energies, 5 runs (15 atoms, 240 k-points, spin-polarised): from 8 s (bands at 38 k-points) to 34 s (bands at 320 k-points) on 16 vCPUs, summing to 1.8 min.", "BoltzTraP2, band interpolation and Boltzmann transport (15 atoms, 6 bands, 239 irreducible k-points): 5 s on 4 vCPUs (AMD EPYC).", "Together these used 30 vCPU-minutes."]}}